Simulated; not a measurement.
{"formula": "NaVO2F2", "space_group": "P2_1", "property": "point defect", "of": {"defect": "V vacancy"}, "method": {"name": "r²SCAN supercell at one k-point, searched from several starting structures in PBEsol, corrected for its size, and set against HSE06's band edges", "program": "VASP 6.6.1, with our DFT code for the band edges and the permittivity, and pydefect 0.10.1 for the correction"}, "notes": ["Charges from +3 to −5 were calculated, in a supercell of 72 atoms whose images lie 9.5 Å apart. There, at one mean-value k-point, away from Γ, VASP relaxed 81 defect structures with PBEsol, and then, with r²SCAN, the best at each charge that the defect held. A relaxation stops, often at its first step in the second functional, once it is predicted to gain under 4 meV more in the first or 8 meV in the second, and that gain is counted. One that runs out of steps may have up to 50 meV left. The size correction (after Kumagai and Oba) uses a static permittivity of 6 to 23 by axis.", "The remaining notes are on the crystal's structure and ground state.", "In a chromate or an alkali metal's vanadate, the gap in r²SCAN can be too wide, as four were by 15 to 23% in our tests."], "caution": "Some of these results are doubtful; see the notes after them.", "structure": {"cell": {"a": 6.38, "b": 3.532, "c": 7.151, "beta": 109.55}, "sites": [["Na", "2a", 0.1294, 0, 0.2143], ["V", "2a", 0.3638, 0.0394, 0.7854], ["O", "2a", 0.2162, 0.0427, 0.5582], ["O", "2a", 0.4065, 0.5116, 0.8598], ["F", "2a", 0.1237, 0.9988, 0.8873], ["F", "2a", 0.3587, 0.4985, 0.2423]], "relaxed_in": "r²SCAN", "starting_structure": "a measured one from the Crystallography Open Database"}, "values": {"stable_charges": null, "transition_levels": null, "formation_energy_with_fermi_level_at_valence_band_top_eV": null, "formation_energy_with_fermi_level_in_mid_gap_eV": null}, "ground_state": {"method": "r²SCAN", "program": "our DFT code", "energy_above_hull_meV_per_atom": 0, "magnetic_order": "none"}, "notes_on_the_results": {"notes": ["The band edges are HSE06's, by our DFT code, 3.9 eV apart. Aligned by the mean electrostatic potential, HSE06's valence-band top lies 0.72 eV below r²SCAN's, and its conduction-band bottom 0.56 eV above r²SCAN's, whose gap is 2.57 eV with the supercell's settings. Unless it is said below, a deep level stays put while those edges move, so its depth changes by that edge's shift.", "The defect's levels aren't settled, since at a charge of −3 a run didn't finish or didn't settle.", "The study goes on without counting those runs of the defect, so none of the numbers below is settled. As the Fermi level rises through the gap, the defect's charge goes from +3 to +1, then −1, then −3. (+3/+1) lies 1.04 eV above the valence-band top and 2.82 eV below the conduction-band bottom. It takes more than one electron at once, but there the charge +2 lies 0.05 eV higher, so near that a negative U isn't shown. (+1/−1) lies 2.08 eV above the valence-band top and 1.78 eV below the conduction-band bottom. It takes more than one electron at once, but there the charge 0 lies 0.01 eV higher, so near that a negative U isn't shown. (−1/−3) lies 2.96 eV above the valence-band top and 0.90 eV below the conduction-band bottom. It takes more than one electron at once, but there the charge −2 lies 0.05 eV higher, so near that a negative U isn't shown.", "At a charge of −3, one Na atom nearby moves 3.4 Å, into the empty site, and then has 2 F at 2.15 to 2.20 Å and 3 O at 2.26 to 2.43 Å, and two O have formed a bond of 1.30 Å. At a charge of −1, with two unpaired electrons and 93% of the atoms' spin on two O, one O atom nearby moves 1.0 Å, and then has 1 O at 1.23 Å, while 2 other O atoms move 0.5 to 0.7 Å. At a charge of +1, with two unpaired electrons and 92% of the atoms' spin on two O, one F atom nearby moves 1.3 Å, and then has 1 O at 1.45 Å, and 4 atoms have between them formed 1 O–O bond of 1.23 Å and 1 F–O bond of 1.45 Å. At a charge of +3, with two unpaired electrons and 88% of the atoms' spin on four O, one O atom nearby moves 1.7 Å, into the empty site, and then has 1 O at 1.21 Å, while one other O atom moves 0.9 Å away from the site, and 4 atoms have between them formed 2 O–O bonds of 1.21 to 1.32 Å.", "Formation energy, not settled: 6.58 eV with the Fermi level in mid-gap (2.57 eV at the valence-band top and 3.15 eV at the conduction-band bottom), under the conditions of growth that favour the defect most, with a chemical potential, counted from the element at 0 K, of −6.20 eV for V, in equilibrium with O₂ gas at 1000 K and 1 bar, solid NaF from the Materials Project and solid Na₂VF₆ (structure by analogy). Under the conditions that favour it least, it costs 1.36 eV more.", "At a charge of −1 the defect can capture a hole from the valence-band top, which frees 2.07 eV. Its luminescence isn't settled, since its levels aren't, so these numbers are only for information. The atoms then move, by 12.3 amu^½ Å in mass-weighted distance, and give 0.94 eV to phonons, so the emission peaks at 1.13 eV. Of that relaxation, 0.38 eV is the correction for the cell's size, mostly for the ions' polarisation beyond it. The motion and its forces are only those within the cell. By the forces that set off that motion, the phonons' mean energy is 45 meV, and so the Huang–Rhys factor is 21. That makes the band 0.48 eV wide at half its height in the cold, and 0.58 eV at 300 K. The two states' parabolas cross 0.34 eV up, which is the classical barrier to capture without light. Any error in HSE06's gap passes into these energies. This capture is at the level (0/−1), 2.07 eV above the valence-band top and 1.79 eV below the conduction-band bottom. That isn't among the levels above, since the state at a charge of 0 misses being stable by 0.01 eV where it comes nearest. In that state, with one unpaired electron and 66% of the atoms' spin on two O, one O atom nearby moves 1.5 Å, into the empty site, and then has 1 O at 1.22 Å.", "At a charge of −1 and −3 at least one starting structure didn't settle, or rearranged the whole cell, and is left out. At a charge of −3 or above, the vacancy's holes can bond the anions around it in many ways. So further starting structures brought those anions together, or moved one towards the empty site. The most promising new structures, if any, were also relaxed in r²SCAN, and count where it finds them clearly lower. A still lower one isn't ruled out.", "Each charge's spin was chosen at a k-point that splits degenerate levels, and in PBEsol unless another came close there, so a higher one may be the true one. At a charge of −3 it has in effect become Na on V's site beside a vacancy of Na. No barrier to that change was calculated, so a plain vacancy may persist, with other levels. Only the nearest neighbours are listed, so longer bonds may be left out."], "on_the_method": {"known_error": "This sort of defect wasn't checked systematically, but donors' levels deeper than 0.1 eV were 0.4 eV from measured ones on average, and anion vacancies' 0.6 eV; formation energies were 0.5 eV off for Schottky and Frenkel pairs, nearly all in halides, and a like calculation of neutral oxygen vacancies was 0.8 eV off."}}, "run_times": {"this_property": ["Our DFT code, r²SCAN single point (12 atoms, 60 k-points): 9 s on 4 vCPUs (AMD EPYC).", "Our DFT code, HSE06 single point with band energies (12 atoms, 60 k-points, bands at 4 k-points): 59 s on 16 vCPUs (AMD EPYC).", "Our DFT code, r²SCAN single point with band energies (12 atoms, 128 k-points, bands at 4 k-points): 13 s on 4 vCPUs (AMD EPYC).", "Our DFT code, r²SCAN DFPT Γ-point phonons, permittivity and Born charges with their ground state (12 atoms, 60 k-points, further k-points of its own for the field's response): 30 s on 16 vCPUs (AMD EPYC).", "pydefect, finite-size charge corrections, 84 runs: 2 to 4 s each on 4 vCPUs, summing to 3.5 min.", "Its runs, timed or not, include those on the perfect crystal, and any on an element, but not those behind its hull of competing phases."]}}